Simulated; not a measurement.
{"formula": "TaNiRhGa", "space_group": "I-4m2", "property": "relaxed structure and formation energy", "method": {"name": "r²SCAN", "program": "dft", "known_error": "On magnetic metals in our tests, it missed measured formation enthalpies by 0.08 eV per atom and volumes by 2% on average. Its competing phases and elements may have used any of our builds. Put on one zero, their energies agreed within 0.13 meV per atom in nine of ten, but about one magnetic run in fifty ended in another state."}, "notes": ["A learned potential took the relaxation's first steps, and DFT finished it. No distortion of lower symmetry was looked for, except any that an order of spins or orbitals brings, so the crystal may be unstable against one.", "The values with spin–orbit coupling rest on a further run, with no atom moved and the spins started along c. All the others leave it out.", "The hull is built from a list of measured and predicted phases of these elements, in the same method. Most of those were relaxed by a learned potential and then loosely by DFT, which in a few left the potential's cell as it was.", "In our tests the cohesive energies of 22 transition metals missed by 0.4 eV per atom on average, and a compound carries its elements' errors in proportion.", "The states at the Fermi level are averaged over about 0.1 eV.", "Our list of phases has no other structure of this formula, so none was compared.", "r²SCAN can give a metal moments that are too large, or that the real one lacks, and can choose the wrong order."], "structure": {"cell": {"a": 3.989, "c": 7.038}, "sites": [["Ta", "2a", 0, 0, 0], ["Ni", "2c", 0, 0.5, 0.25], ["Rh", "2d", 0, 0.5, 0.75], ["Ga", "2b", 0, 0, 0.5]], "relaxed_in": "r²SCAN", "before_relaxation": {"source": "a calculated one from the Alexandria database", "space_group": "I-4m2", "cell": {"a": 4.009, "c": 7.161}, "sites": [["Ta", "2a", 0, 0, 0], ["Ni", "2c", 0, 0.5, 0.25], ["Rh", "2d", 0, 0.5, 0.75], ["Ga", "2b", 0, 0, 0.5]]}}, "values": {"formation_energy_eV_per_atom": -0.493, "energy_above_hull_meV_per_atom": 67, "cohesive_energy_eV_per_atom": 5.72, "band_gap_eV": 0.0, "states_at_fermi_level_per_eV_per_atom": 0.12, "unenhanced_sommerfeld_coefficient_mJ_per_K2_per_mol_of_atoms": 0.28, "density_g_per_cm3": 12.23, "volume_Å3_per_atom": 14.0, "magnetic_order": "ferromagnetic", "kind_of_order_is_decided_in_this_method": true, "net_moment_μB_per_formula_unit": 1.03, "formation_energy_with_spin_orbit_eV_per_atom": -0.493, "band_gap_with_spin_orbit_eV": 0.0, "states_at_fermi_level_with_spin_orbit_per_eV_per_atom": 0.13, "dimensions_of_bonding": 3, "is_polar": false, "nearest_neighbours_Å": {"Ni–Ga": 2.66, "Ta–Ni": 2.66, "Ta–Rh": 2.66}, "neighbours": {"Ta": "4 Ni at 2.66 Å, 4 Rh at 2.66 Å and 4 Ga at 2.82 Å [cuboctahedron]", "Ni": "4 Ta at 2.66 Å, 4 Ga at 2.66 Å and 4 Rh at 2.82 Å [cuboctahedron]", "Rh": "4 Ta at 2.66 Å, 4 Ga at 2.66 Å and 4 Ni at 2.82 Å [cuboctahedron]", "Ga": "4 Ni at 2.66 Å, 4 Rh at 2.66 Å and 4 Ta at 2.82 Å [cuboctahedron]"}, "shortest_distances_of_other_pairs_Å": {"Ta–Ta": 3.99, "Ni–Ni": 3.99, "Rh–Rh": 3.99, "Ga–Ga": 3.99}, "lowest_mixture_of_other_formulas": [{"formula": "Ni2TaGa", "space_group": "P6_3/mmc", "share_of_atoms": 0.5, "formation_energy_eV_per_atom": -0.405, "structure_is_from": "Alexandria"}, {"formula": "Rh2TaGa", "space_group": "I4/mmm", "share_of_atoms": 0.5, "formation_energy_eV_per_atom": -0.717, "structure_is_from": "OQMD"}], "energy_above_that_mixture_meV_per_atom": 67}, "notes_on_the_results": {"notes": ["The formation energy is relative to bcc Ta, ferromagnetic fcc Ni, fcc Rh and α-Ga.", "The Ni₂TaGa in the mixture lies 37 meV per atom below a measured form, which is in space group Fm-3m (COD 1522471).", "It has no gap, as the valence and conduction bands overlap, by at least 0.58 eV.", "With spin–orbit coupling it has no gap, as the valence and conduction bands, of both spins together, overlap by at least 0.58 eV. Without it there is none, as they overlap by at least 0.54 eV. The two overlaps come from different k-points, so a change in them needn't all be the coupling's."]}, "run_times": {"relaxation_and_ground_state": ["The learned potential PET-OMat, first guess at the structure, which DFT may not use (4 atoms): 9 s on 4 vCPUs (AMD EPYC).", "r²SCAN single point, 9 runs: from 8 s (4 atoms, 800 k-points, light settings) to 89 s (8 atoms, 432 k-points, spin-polarised, light settings) on 4 vCPUs (Intel Xeon), summing to 4.8 min.", "r²SCAN single point, 4 runs (spin-polarised): from 10 s (8 atoms, 500 k-points, light settings) to 46 s (16 atoms, 216 k-points, light settings) on 16 vCPUs, summing to 2.2 min.", "r²SCAN relaxation (4 atoms, 800 k-points, spin-polarised, 5 steps): 31 s on 4 vCPUs (Intel Xeon).", "r²SCAN relaxation (4 atoms, 3,888 k-points, spin-polarised, 4 steps): 27 s on 16 vCPUs (Intel Xeon).", "r²SCAN single point with band energies, 2 runs (4 atoms, 3,888 k-points, spin-polarised): 23 s (bands at 336 k-points) and 42 s (bands at 1,196 k-points) on 16 vCPUs (Intel Xeon).", "r²SCAN single point with band energies, 2 runs (4 atoms, 3,888 k-points, spin-polarised): 72 s (bands at 19 k-points) and 75 s (bands at 37 k-points) on 4 vCPUs (Intel Xeon).", "r²SCAN single point with density of states (4 atoms, 15×15×15 k-mesh, spin-polarised): 24 s on 16 vCPUs (Intel Xeon).", "r²SCAN+SOC single point with density of states (4 atoms, 15×15×15 k-mesh): 25 s on 16 vCPUs (AMD EPYC).", "r²SCAN+SOC single point with band energies (4 atoms, 15×15×15 k-mesh, bands at 20 k-points): 42 s on 16 vCPUs (Intel Xeon).", "Together these used 1.9 vCPU-hours."]}}